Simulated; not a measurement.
{"formula": "Co3B7O13Cl", "space_group": "R3c", "property": "electronic permittivity and Born charges", "method": {"name": "HSE06 perturbation theory, with the ions held, on the structure from r²SCAN+U (U = 2.3 eV on Co), in its magnetic order and averaged over that order's domains", "program": "dft", "known_error": "In our tests of HSE06 on 15 magnetic insulators, beside four in which it gave no value or didn't finish, the electronic permittivity was typically 6% from the measured one, and no crystal's mean error was much over 10%, except in two compounds of Eu, whose values were 20 and 51% too high."}, "notes": ["The indices and the reflectance, at normal incidence, hold well below the gap and above the vibrations, and the polarisability is by Clausius and Mossotti's relation. A single permittivity is a mean over directions, and the single index and the reflectance follow from the mean electronic permittivity. The principal indices are listed lowest first, and the birefringence is their spread.", "Tensors have x along a and y in the plane of a and b, and a Born tensor is that of the atom at its site's listed position, with a row for each direction of the field. An element's sites are numbered in the structure's order.", "The structure's stability wasn't tested in HSE06.", "The remaining notes are on the crystal's structure and ground state.", "In our tests on oxides, the gap in r²SCAN with a U missed measured ones by 0.5 eV on average, and was about as often too wide as too narrow.", "r²SCAN+U can choose the wrong magnetic order, or give one to a crystal that really has none."], "values": {"electronic_permittivity": 3.14, "refractive_index": 1.77, "principal_refractive_indices": [1.746, 1.783, 1.783], "birefringence": 0.036, "reflectance_below_the_gap": 0.077, "electronic_polarisability_Å3_per_formula_unit": 22.0, "electronic_permittivity_tensor": [[3.18, 0, 0], [0, 3.18, 0], [0, 0, 3.05]], "born_charges_e": [{"site": "Co", "mean": 2.38, "tensor": [[2.37, -0.23, 0.21], [-0.23, 2.54, 0.08], [0.3, 0.04, 2.22]]}, {"site": "B1", "mean": 2.44, "tensor": [[2.84, -0.06, 0], [0.06, 2.84, 0], [0, 0, 1.65]]}, {"site": "B2", "mean": 2.5, "tensor": [[2.56, -0.05, -0.02], [0.06, 2.38, 0.12], [0.05, -0.06, 2.55]]}, {"site": "B3", "mean": 2.48, "tensor": [[2.36, -0.01, -0.1], [-0.04, 2.67, 0.16], [-0.04, 0.11, 2.4]]}, {"site": "O1", "mean": -1.94, "tensor": [[-2.18, -0.06, 0], [0.06, -2.18, 0], [0, 0, -1.45]]}, {"site": "O2", "mean": -1.8, "tensor": [[-1.68, 0.09, 0.39], [0.14, -2.53, 0.14], [0.42, 0.04, -1.2]]}, {"site": "O3", "mean": -1.81, "tensor": [[-2.13, -0.24, -0.23], [-0.21, -1.26, 0.13], [-0.22, 0.14, -2.05]]}, {"site": "O4", "mean": -1.77, "tensor": [[-1.27, -0.31, 0.34], [-0.25, -1.79, 0.08], [0.33, 0, -2.23]]}, {"site": "O5", "mean": -1.75, "tensor": [[-1.77, -0.01, 0.57], [0.11, -2.06, -0.15], [0.57, -0.09, -1.43]]}, {"site": "Cl", "mean": -1.16, "tensor": [[-1.26, -0.02, 0], [0.02, -1.26, 0], [0, 0, -0.96]]}]}, "structure": {"cell": {"a": 8.546, "c": 21.026}, "sites": [["Co", "18b", 0.0384, 0.5177, 0], ["B", "6a", 0, 0, 0.1085], ["B", "18b", 0.0037, 0.5017, 0.2564], ["B", "18b", 0.1019, 0.2043, 0.4783], ["O", "6a", 0, 0, 0.4956], ["O", "18b", 0.0002, 0.1601, 0.6115], ["O", "18b", 0.0229, 0.2212, 0.9191], ["O", "18b", 0.0259, 0.4377, 0.6949], ["O", "18b", 0.0709, 0.3759, 0.1372], ["Cl", "6a", 0, 0, 0.2736]], "relaxed_in": "r²SCAN+U (U = 2.3 eV on Co)", "starting_structure": "a calculated one from the Materials Project"}, "ground_state": {"method": "r²SCAN+U", "program": "dft", "energy_above_hull_meV_per_atom": 0, "magnetic_order": "antiferromagnetic"}, "run_times": {"this_property": ["HSE06 single point (48 atoms, 9 k-points, spin-polarised): 14 min on 16 vCPUs (Intel Xeon).", "HSE06 DFPT permittivity and Born charges with their ground state (48 atoms, 9 k-points, further k-points of its own for the field's response, spin-polarised): 21 min on 32 vCPUs (Intel Xeon).", "Together these used 15 vCPU-hours."]}}